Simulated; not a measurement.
{"formula": "GdS2Br2", "space_group": "P-1", "property": "Mössbauer parameters", "of": {"nucleus": "155Gd"}, "method": {"name": "r²SCAN+rVV10", "program": "dft", "known_error": "In our tests its isomer shifts missed 17 measured ones by 0.02 mm/s on average, of a range of 0.7."}, "notes": ["The parameters are for atoms at rest. Velocities are for the γ ray of 86.5 keV. The coupling is eQVzz, for the ground level's tabulated quadrupole moment Q of +1270 mb (Stone, IAEA, INDC(NDS)-0833, 2021).", "The isomer shift is against a source in SmPd₃, from the density at the nucleus by a straight line that is fitted to the measured shifts of 17 sites. Thirteen of those sites are in closely related silicides, and none is in an oxide. In our tests on three metals, Vzz was 0.4 to 1.6 times the measured one.", "Spin–orbit coupling is left out, which can move the gradients at and beside Gd. In our tests it moved some heavy elements' by next to nothing, and Bi's in Bi₂Se₃ by over half.", "The gradients are those of the magnetic state, whose order, uneven filling of the orbitals or slight distortion can give a site a gradient or an asymmetry that the structure's symmetry forbids.", "Where the asymmetry is near 1, the signs and Vzz's axis say little.", "The remaining notes are on the crystal's structure and ground state.", "The gap in r²SCAN+rVV10 is typically 20 to 30% too narrow, by our tests.", "r²SCAN+rVV10 can choose the wrong magnetic order, or give one to a crystal that really has none."], "caution": "The crystal's structure or ground state is in some doubt; see the notes after the results.", "values": {"sites": {"Gd": {"isomer_shift_mm_per_s": 0.61, "quadrupole_coupling_mm_per_s": 2.18, "Vzz_1e21_V_per_m2": 4.96, "asymmetry": 0.84, "Vzz_axis": "at 56° to its shortest bond (to Br)"}}}, "structure": {"cell": {"a": 7.362, "b": 7.691, "c": 7.515, "alpha": 117.46, "beta": 89.3, "gamma": 118.65}, "sites": [["Gd", "2i", 0.1667, 0.3349, 0.4983], ["S", "2i", 0.0475, 0.1559, 0.7682], ["S", "2i", 0.2114, 0.9651, 0.4385], ["Br", "2i", 0.1453, 0.7187, 0.7822], ["Br", "2i", 0.413, 0.3893, 0.2164]], "relaxed_in": "r²SCAN+rVV10", "starting_structure": "a calculated one from the Alexandria database"}, "ground_state": {"method": "r²SCAN+rVV10", "program": "dft", "energy_above_hull_meV_per_atom": 66, "magnetic_order": "antiferromagnetic", "kind_of_order_is_decided_in_this_method": false}, "notes_on_the_results": {"notes": ["No hyperfine field is given, since in our tests at Eu and Gd its contact part was 3 to 8 times the whole measured field.", "The remaining notes are on the crystal's structure and ground state.", "The magnetic order is undecided, since the lowest states are too close to rank with confidence.", "The gap depends on the order: in r²SCAN+rVV10 and on the same k-points, another state, with a net moment of 7.0 μB per formula unit, has a gap that is 0.08 eV narrower."]}, "run_times": {"this_property": ["r²SCAN+rVV10 single point with electric field gradients (10 atoms, 5×5×5 k-mesh, spin-polarised): 1.7 min on 16 vCPUs (Intel Xeon)."]}}